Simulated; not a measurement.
{"formula": "Fe2VSe4", "space_group": "C2/m", "property": "magnetic ground state among collinear orders", "method": {"name": "r²SCAN+rVV10", "program": "dft", "known_error": "On metals of V to Ni other than oxides and halides in our tests, it told rightly whether a magnet has a net moment or is an antiferromagnet in 82 of 96, made strong magnets' net moments 14% too large on average, and gave moments to 13 of 22 that have no magnetic order. Its competing phases and elements may have used any of our builds. Put on one zero, their energies agreed within 0.13 meV per atom in nine of ten, but about one magnetic run in fifty ended in another state."}, "notes": ["The moments are spins alone, and a site's is that within a sphere whose radius is about 0.4 of its atom's shortest bond.", "A label such as Se2 counts that element's sites, in the structure's order.", "Plain r²SCAN's moments in the antiferromagnetic metals that we tested were about right where the measured ones are large, but 1 to 2 μB too high where those are about 2 μB or less. Plain r²SCAN also gives moments, small or large, to many metals that have no magnetic order.", "Without a U, r²SCAN+rVV10 can turn an insulating sulfide or selenide with moments into a metal, as r²SCAN did GaV₄S₈ in our tests, though most such metals had no gap in HSE06 either."], "caution": "Some of these results are doubtful; see the notes after them.", "values": {"magnetic_order": "antiferromagnetic", "kind_of_order_is_decided_in_this_method": true, "net_moment_μB_per_formula_unit": 0.0, "site_moments_μB": {"Fe": [3.44, -3.44], "V": [1.93, -1.93], "Se2": [0.16, -0.16]}, "list_of_orders": [{"order": "the ground state's order (spins opposed in all of the Fe–V pairs at 2.85 Å, all of the Fe–Fe pairs at 3.30 Å, none at 4.15 Å and all of the Fe–V pairs at 4.85 Å)", "energy_meV_per_magnetic_atom": -128}, {"order": "spins opposed in all of the Fe–V pairs at 2.85 Å, all of the Fe–Fe pairs at 3.30 Å, all at 4.15 Å and none of the Fe–V pairs at 4.85 Å", "energy_meV_per_magnetic_atom": -122}, {"order": "spins opposed in half of the Fe–V pairs at 2.85 Å, all of the Fe–Fe pairs at 3.30 Å, all at 4.15 Å and half of the Fe–V pairs at 4.85 Å", "energy_meV_per_magnetic_atom": -76}, {"order": "Fe opposed to V (spins opposed in all of the Fe–V pairs at 2.85 Å, none of the Fe–Fe pairs at 3.30 Å, none at 4.15 Å and all of the Fe–V pairs at 4.85 Å)", "energy_meV_per_magnetic_atom": -59}, {"order": "parallel spins", "energy_meV_per_magnetic_atom": 0}]}, "structure": {"cell": {"a": 13.098, "b": 3.606, "c": 6.497, "beta": 119.2}, "sites": [["Fe", "4i", 0.2482, 0, 0.2858], ["V", "2a", 0, 0, 0], ["Se", "4i", 0.117, 0, 0.455], ["Se", "4i", 0.369, 0, 0.0321]], "relaxed_in": "r²SCAN+rVV10", "starting_structure": "a calculated one from the Materials Project"}, "ground_state": {"method": "r²SCAN+rVV10", "program": "dft", "energy_above_hull_meV_per_atom": 60}, "notes_on_the_results": {"notes": ["By their coarse meshes of k-points, the list's energies can be several meV off.", "Another structure of this formula, one from the Materials Project in space group Cm, lies 18 meV per atom below the crystal.", "Spins are opposed in all of the Fe–V pairs at 2.85 Å and in all of the Fe–Fe pairs at 3.30 Å. The spins form alternating (001) layers, 1.6 to 2.4 Å apart.", "This is the lowest state found from 25 collinear starts. The list's distances and energies, per Fe or V atom, are from rougher runs with fewer k-points, on one structure close to the final one. With the two compared states relaxed and with the full k-points, this state lies 55 meV per Fe or V atom below parallel spins. The list leaves out further states, from −59 up."]}}